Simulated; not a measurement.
{"formula": "Cd2Sn2SbP3", "space_group": "C2", "property": "point defect", "of": {"defect": "P vacancy", "site": ["P", "2b", 0, 0.7672, 0.5]}, "method": {"name": "r²SCAN+rVV10 supercell at one k-point, searched from several starting structures in PBEsol, corrected for its size, and set against HSE06's band edges", "program": "VASP 6.6.1, with our DFT code for the band edges and the permittivity, and pydefect 0.10.1 for the correction", "known_error": "Seven anion vacancies' levels were 0.6 eV from measured ones on average; formation energies were 0.5 eV off for Schottky and Frenkel pairs, nearly all in halides, and a like calculation of neutral oxygen vacancies was 0.8 eV off."}, "notes": ["Charges from +3 to −1 were calculated, in a supercell of 48 atoms whose images lie 11.3 Å apart. There, at one mean-value k-point, away from Γ, VASP relaxed 13 defect structures with PBEsol, and then, with r²SCAN+rVV10, the best at each charge that the defect held. A relaxation stops, often at its first step in the second functional, once it is predicted to gain under 4 meV more in the first or 8 meV in the second, and that gain is counted. One that runs out of steps may have up to 50 meV left. The size correction (after Kumagai and Oba) uses a static permittivity of 13.3 to 14.7 by axis, from our DFT code's perturbation theory with r²SCAN. That functional gives this crystal a direct gap of only 0.48 eV, so the permittivity is a rough one, from a coarse k-mesh that avoids the points of high symmetry. Of two sites it is on the one that is lowest at a charge of +3, by 0.05 eV in PBEsol. Its other charges were started only there, and on another site its levels may differ."], "caution": "Some of these results are doubtful; see the notes after them.", "values": {"host_band_gap_eV": 0.8, "stable_charges": [0, -1], "further_charges_may_be_stable": true, "transition_levels": [{"charges": "0/-1", "above_valence_band_eV": 0.09, "below_conduction_band_eV": 0.71, "kind": "probably a shallow acceptor"}], "formation_energy_with_fermi_level_at_valence_band_top_eV": {"0": 1.06, "-1": 1.15}, "formation_energy_with_fermi_level_in_mid_gap_eV": 0.75, "growth_for_these_energies": {"favours_the_defect": "most", "chemical_potentials_from_elements_at_0_K_eV": {"P": -0.27}, "in_equilibrium_with": ["the phases into which the crystal would decompose, in its place", "elemental Sn", "solid CdSnP₂ from the Materials Project", "solid CdSnSb₂ from the Materials Project", "solid CdSb from the Materials Project"]}, "opposite_growth": {"chemical_potentials_from_elements_at_0_K_eV": {"P": -0.22}, "in_equilibrium_with": ["the phases into which the crystal would decompose, in its place", "elemental Sb", "solid CdSnP₂ from the Materials Project", "solid CdSnSb₂ from the Materials Project"], "adds_to_formation_energy_eV": 0.05}, "unpaired_electrons": {"0": 1, "-1": 0}}, "structure": {"cell": {"a": 13.273, "b": 6.029, "c": 6.097, "beta": 116.65}, "sites": [["Cd", "4c", 0.1358, 0, 0.8632], ["Sn", "4c", 0.1286, 0.5332, 0.3909], ["Sb", "2a", 0, 0.2603, 0], ["P", "2b", 0, 0.7672, 0.5], ["P", "4c", 0.2505, 0.2739, 0.7393]], "relaxed_in": "r²SCAN+rVV10", "starting_structure": "a calculated one from the Open Quantum Materials Database"}, "ground_state": {"method": "r²SCAN+rVV10", "program": "our DFT code", "energy_above_hull_meV_per_atom": 25, "magnetic_order": "none"}, "notes_on_the_results": {"notes": ["Aligned by the mean electrostatic potential, HSE06's valence-band top lies 0.21 eV below r²SCAN+rVV10's, and its conduction-band bottom 0.14 eV above r²SCAN+rVV10's, whose gap is 0.45 eV with the supercell's settings. These values leave out spin–orbit coupling, which narrows the ground state's gap by 0.05 eV. Unless it is said below, a deep level stays put while those edges move, so its depth changes by that edge's shift.", "At a charge of 0 the hole has a wide orbital made of the band's own states, so that hole's energy is counted from the valence-band top, and moves with it from r²SCAN to HSE06.", "At a charge of 0, with one unpaired electron, its 2 nearest Sn (at first 2.52 Å away) move about 0.35 Å inwards, and its 2 nearest Cd (at first 2.56 Å away) move about 0.15 Å inwards. At a charge of −1, its 2 nearest Sn (at first 2.52 Å away) move about 0.35 Å inwards, and its 2 nearest Cd (at first 2.56 Å away) move about 0.2 Å inwards.", "These energies put the crystal 25 meV per atom above its competing phases of other formulas, which is within the functional's error, so it is taken as level with them, which narrows the chemical potentials' range or fixes them.", "The charge +1 would be stable if its energy weren't taken to move with the valence-band top from r²SCAN to HSE06. In our runs HSE06 gave about two thirds of such defects a positive charge, so any level near that band may be wrong, and +1 may be stable.", "With the Fermi level at the valence-band top, the formation energy is 1.14 eV at a charge of +1. By these runs that charge is never stable, and in a larger cell the defect may not keep it.", "The level (0/−1) is probably shallow, since nearly all of its depth is the correction for the cell's size.", "The remaining notes are on the crystal's structure and ground state.", "In r²SCAN+rVV10, a gap as narrow as this crystal's is often half the real one, or less."]}, "run_times": {"this_property": ["Our DFT code, r²SCAN single point, 2 runs (8 atoms): 21 s (50 k-points) and 29 s (200 k-points) on 4 vCPUs.", "Our DFT code, r²SCAN single point with band energies, 2 runs (8 atoms, 120 k-points): 11 s (bands at 5 k-points) and 71 s (bands at 180 k-points) on 4 vCPUs.", "Our DFT code, HSE06 single point with band energies (8 atoms, 75 k-points, bands at 1 k-point): 83 s on 16 vCPUs (AMD EPYC).", "Our DFT code, r²SCAN single point with band energies (8 atoms, 5×5×5 k-mesh, bands at 4 k-points): 10 s on 4 vCPUs (AMD EPYC 9R45).", "Our DFT code, r²SCAN DFPT permittivity and Born charges with their ground state (8 atoms, 48 k-points): 8.2 min on 4 vCPUs (Intel Xeon Platinum 8488C).", "Our DFT code, r²SCAN DFPT Γ-point phonons with their ground state (8 atoms, 48 k-points): 40 min on 4 vCPUs (Intel Xeon 6975P-C).", "pydefect, finite-size charge corrections, 12 runs: 1 to 3 s each on 4 vCPUs, summing to 25 s.", "Its runs, timed or not, include those on the perfect crystal, and any on an element, but not those behind its hull of competing phases."]}}